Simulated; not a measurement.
{"formula": "LiMnAlH6", "space_group": "P2_1/c", "property": "orbital make-up of the electronic states", "method": {"name": "r²SCAN, with Löwdin's projections of the states", "program": "our DFT code", "known_error": "In our tests on 61 crystals, our DFT code and VASP agreed within 0.05 eV on a centre and 1 point on a share nine times in ten, but another choice of orbitals often changes a share by 10 to 60% of itself, and typically moves a centre by 0.1 eV, or by 0.3 for an early metal's d and 0.7 for a metal's p."}, "notes": ["Our DFT code projects the states on free atoms' orbitals, made orthogonal by Löwdin's method, and our own script averages over energy, so counts and shares are approximate.", "A shell's centre is the mean energy of the middle 80% of its filled states, over all its element's atoms, and its marks are the means around their 10% and 90% points. Its count includes its share of the bonds, so a formally empty shell has one too.", "Energies are from the valence-band top, and states are counted down to −12 eV, or −17 for Al 3p. A shell may have gaps between its marks, so its centre is a mean and needn't be a level. Weight in a distant band can pull a mark far out, and the centre too.", "The shares of the highest filled and the lowest empty state are means over any states that are degenerate with them. Those within 0.3 eV can differ, since a flatter band nearby can outweigh that state.", "The rest of the states lies in shells that aren't named, such as most elements' outer s, or in no orbital, as between the atoms. Most metals' empty p shells aren't projected on, so their neighbours' counts and shares take in part of that weight.", "The remaining notes are on the crystal's structure and ground state.", "r²SCAN can choose the wrong magnetic order, or give one to a crystal that really has none."], "caution": "The crystal's structure or ground state is in some doubt; see the notes after the results.", "values": {"filled_shells": {"Mn 3d": {"electrons_per_atom": 6.1, "centre_eV": -1.58, "lower_mark_eV": -4.7, "upper_mark_eV": -0.1}, "Al 3p": {"electrons_per_atom": 1.9, "centre_eV": -5.14, "lower_mark_eV": -7.1, "upper_mark_eV": -3.0}, "H 1s": {"electrons_per_atom": 1.2, "centre_eV": -4.74, "lower_mark_eV": -8.0, "upper_mark_eV": -2.8}}, "shares_within_0.3_eV_of_the_valence_band_top_percent": {"Mn 3d": 87, "H 1s": 6, "Al 3p": 2, "the rest": 5}, "shares_within_0.3_eV_of_the_conduction_band_bottom_percent": {"Mn 3d": 81, "H 1s": 7, "Al 3p": 4, "the rest": 8}, "shares_of_the_highest_filled_state_percent": {"Mn 3d": 92, "H 1s": 2, "Al 3p": 2, "the rest": 4}, "shares_of_the_lowest_empty_state_percent": {"Mn 3d": 81, "Al 3p": 5, "H 1s": 3, "the rest": 11}}, "structure": {"cell": {"a": 4.363, "b": 7.385, "c": 8.888, "beta": 91.27}, "sites": [["Li", "4e", 0.2421, 0.2264, 0.0042], ["Mn", "4e", 0.2269, 0.5904, 0.7498], ["Al", "4e", 0.2662, 0.5737, 0.2425], ["H", "4e", 0.0399, 0.0718, 0.6242], ["H", "4e", 0.0462, 0.0434, 0.1338], ["H", "4e", 0.112, 0.7399, 0.6278], ["H", "4e", 0.3914, 0.7377, 0.8612], ["H", "4e", 0.3923, 0.062, 0.361], ["H", "4e", 0.4974, 0.0564, 0.8694]], "relaxed_in": "r²SCAN", "starting_structure": "a calculated one from the Alexandria database"}, "ground_state": {"method": "r²SCAN", "program": "our DFT code", "energy_above_hull_meV_per_atom": 31, "magnetic_order": "antiferromagnetic", "kind_of_order_is_decided_in_this_method": false}, "notes_on_the_results": {"notes": ["The remaining notes are on the crystal's structure and ground state.", "The crystal's relaxation began in space group P-31c with 18 atoms in the primitive cell, and didn't keep that symmetry.", "Without a U, the gap in r²SCAN of a compound with moments on an open d shell can be several times too narrow."]}, "run_times": {"this_property": ["Our DFT code, r²SCAN single point with density of states (72 atoms, 4×4×4 k-mesh, 392-point k-mesh for the density of states, spin-polarised): 19 min on 16 vCPUs (Intel Xeon)."]}}